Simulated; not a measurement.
{"material": "Si₀.₉₃₇₅Sn₀.₀₆₂₅/Si₀.₀₉₃₇₅Ge₀.₉₀₆₂₅ on Si(001)", "family": "junctions of silicon, germanium and tin", "design": {"substrate": "Si", "face": "001", "first": "Si0.9375Sn0.0625", "second": "Si0.09375Ge0.90625"}, "junction": "Si₀.₉₃₇₅Sn₀.₀₆₂₅/Si₀.₀₉₃₇₅Ge₀.₉₀₆₂₅ on Si(001)", "substrate": "Si", "face": "001", "method": "VASP. Each layer is strained to the substrate's lattice and relaxed in r²SCAN+rVV10. Its band edges are HSE06's, plus the shift that spin–orbit coupling gives the valence edge in r²SCAN. A superlattice of the two, relaxed in r²SCAN, lines them up. An alloy's conduction edge is the centre of its lowest unfolded valley. Its valence edge comes from the centre of its cell's three top levels, split again by the standard three-band formula, with its parents' calculated splitting under this strain and the cell's own strength of spin–orbit coupling.", "check_against_measurements": {"summary": "Against 19 measured junctions on (001), the barrier for holes missed by 0.10 eV on average, which passed narrowly. Most were measured by only one laboratory each, 17 have pure silicon as one side, and only three differ in tin, by up to 10%. The four barriers for electrons all join silicon to alloys with at most 35% germanium, so those in germanium-rich or tin alloys are unchecked, as are junctions of germanium with its tin alloys, the (110) face and the gaps.", "properties": {"barrier for holes": {"bar": "met", "least_change_taken_as_resolved": "0.2 eV"}, "barrier for electrons": {"bar": "missed, with only four measured junctions against the six needed, though those were 0.05 eV off on average", "least_change_taken_as_resolved": "0.2 eV"}}}, "limits": "The atoms are at rest and the interfaces abrupt. Each layer is taken as coherent and uniform, whether or not it could be grown so. This method's gaps are mostly too small, by up to about 0.3 eV in cubic III–V compounds, 0.5 in cubic II–VI ones and 0.9 in ZnO, so it can close a narrow gap that is really open. Against the centre of the top levels in cells of 256 atoms, in r²SCAN without spin–orbit coupling, an alloy's valence edge was mostly within 0.04 eV, but up to 0.12 too low in alloys of very unlike anions, whose highest, partly localised level lay up to 0.18 above it. The small cell also mixes the valleys, so the conduction edge can lie 0.3 eV above the cell's lowest level, and is then uncertain by about 0.1.", "definition": "A barrier is the step in energy that a carrier meets in passing from the first layer into the second, as the mean of the superlattice's two interfaces. For electrons it is the second layer's conduction edge less the first's, and for holes the first layer's valence edge less the second's.", "barriers_eV": {"HSE06": {"electrons": 0.368, "holes": -0.654}, "HSE06 with spin–orbit coupling": {"electrons": 0.368, "holes": -0.701}}, "alignment_as_calculated": "of type II, with electrons in the first layer and holes in the second, whose edges lie 0.14 eV apart (within the method's error of touching)", "first_layer": {"material": "Si0.9375Sn0.0625", "cell": "one special quasirandom structure of 32 atoms", "unstrained_a_by_Vegards_law_A": 5.5, "mean_strain_in_plane_percent": -1.24, "strain_along_growth_axis_percent": 0.89, "mean_tensile_stress_in_plane_GPa": -2.2, "mean_bond_lengths_A": {"Si–Si": 2.35, "Si–Sn": 2.513}, "band_gap_eV": {"HSE06": 0.889, "HSE06 with spin–orbit coupling": 0.846}, "HSE06_valleys_above_conduction_edge_eV": {"Δ": [0.0, 0.0, 0.15], "X": [0.14, 0.12, 0.23], "L": [1.04, 1.06, 1.06, 1.04], "Γ": [2.07]}, "splitting_of_top_two_valence_bands_from_its_parents_under_this_strain_eV": 0.062, "small_cells_own_highest_level_above_the_valence_edge_eV": 0.03, "structure_before_relaxing": {"cell_A": [[7.682, 0.0, 0.0], [0.0, 7.682, 0.0], [0.0, 0.0, 11.129]], "symbols": ["Si", "Si", "Si", "Si", "Si", "Si", "Si", "Si", "Si", "Si", "Si", "Si", "Si", "Si", "Si", "Si", "Si", "Si", "Si", "Si", "Si", "Sn", "Si", "Si", "Si", "Si", "Si", "Si", "Si", "Si", "Si", "Sn"], "positions_A": [[0.0, 0.0, 0.696], [1.92, 0.0, 2.087], [1.92, 1.92, 3.478], [0.0, 1.92, 4.869], [0.0, 0.0, 6.26], [1.92, 0.0, 7.651], [1.92, 1.92, 9.043], [0.0, 1.92, 10.434], [0.0, 3.841, 0.696], [1.92, 3.841, 2.087], [1.92, 5.762, 3.478], [0.0, 5.762, 4.869], [0.0, 3.841, 6.26], [1.92, 3.841, 7.651], [1.92, 5.762, 9.043], [0.0, 5.762, 10.434], [3.841, 0.0, 0.696], [5.762, 0.0, 2.087], [5.762, 1.92, 3.478], [3.841, 1.92, 4.869], [3.841, 0.0, 6.26], [5.762, 0.0, 7.651], [5.762, 1.92, 9.043], [3.841, 1.92, 10.434], [3.841, 3.841, 0.696], [5.762, 3.841, 2.087], [5.762, 5.762, 3.478], [3.841, 5.762, 4.869], [3.841, 3.841, 6.26], [5.762, 3.841, 7.651], [5.762, 5.762, 9.043], [3.841, 5.762, 10.434]]}, "structure_after_relaxing": {"cell_A": [[7.682, 0.0, 0.0], [0.0, 7.682, 0.0], [0.0, 0.0, 11.097]], "symbols": ["Si", "Si", "Si", "Si", "Si", "Si", "Si", "Si", "Si", "Si", "Si", "Si", "Si", "Si", "Si", "Si", "Si", "Si", "Si", "Si", "Si", "Sn", "Si", "Si", "Si", "Si", "Si", "Si", "Si", "Si", "Si", "Sn"], "positions_A": [[0.002, 0.002, 0.692], [1.902, 0.019, 2.108], [1.901, 1.94, 3.468], [0.016, 1.938, 4.826], [0.109, 0.015, 6.114], [1.897, 0.024, 7.591], [1.916, 1.925, 9.017], [0.019, 1.939, 10.433], [0.024, 3.839, 0.718], [1.903, 3.825, 2.11], [1.92, 5.743, 3.444], [0.017, 5.739, 4.826], [0.002, 3.817, 6.218], [1.902, 3.822, 7.6], [1.808, 5.765, 8.906], [0.031, 5.742, 10.426], [3.842, 0.115, 0.794], [5.782, 0.019, 2.108], [5.78, 1.921, 3.492], [3.822, 1.939, 4.828], [3.726, -0.001, 6.142], [5.775, 0.021, 7.607], [5.758, 2.033, 9.127], [3.817, 1.944, 10.442], [3.826, 3.732, 0.822], [5.784, 3.824, 2.11], [5.761, 5.762, 3.468], [3.822, 5.741, 4.828], [3.839, 3.839, 6.244], [5.781, 3.81, 7.608], [5.885, 5.638, 9.017], [3.82, 5.748, 10.427]]}}, "second_layer": {"material": "Si0.09375Ge0.90625", "cell": "one special quasirandom structure of 32 atoms", "unstrained_a_by_Vegards_law_A": 5.63, "mean_strain_in_plane_percent": -3.52, "strain_along_growth_axis_percent": 2.54, "mean_tensile_stress_in_plane_GPa": -5.8, "mean_bond_lengths_A": {"Ge–Ge": 2.409, "Si–Ge": 2.373, "Si–Si": 2.336}, "band_gap_eV": {"HSE06": 0.603, "HSE06 with spin–orbit coupling": 0.513}, "HSE06_valleys_above_conduction_edge_eV": {"Δ": [0.0, 0.0, 0.57], "X": [0.18, 0.18, 0.7], "L": [0.22, 0.2, 0.21, 0.21], "Γ": [0.85]}, "splitting_of_top_two_valence_bands_from_its_parents_under_this_strain_eV": 0.146, "small_cells_own_highest_level_above_the_valence_edge_eV": 0.005, "structure_before_relaxing": {"cell_A": [[7.682, 0.0, 0.0], [0.0, 7.682, 0.0], [0.0, 0.0, 11.645]], "symbols": ["Si", "Si", "Ge", "Ge", "Ge", "Ge", "Ge", "Ge", "Ge", "Ge", "Ge", "Ge", "Ge", "Ge", "Ge", "Ge", "Ge", "Ge", "Si", "Ge", "Ge", "Ge", "Ge", "Ge", "Ge", "Ge", "Ge", "Ge", "Ge", "Ge", "Ge", "Ge"], "positions_A": [[0.0, 0.0, 0.728], [1.92, 0.0, 2.184], [1.92, 1.92, 3.639], [0.0, 1.92, 5.095], [0.0, 0.0, 6.551], [1.92, 0.0, 8.006], [1.92, 1.92, 9.462], [0.0, 1.92, 10.918], [0.0, 3.841, 0.728], [1.92, 3.841, 2.184], [1.92, 5.762, 3.639], [0.0, 5.762, 5.095], [0.0, 3.841, 6.551], [1.92, 3.841, 8.006], [1.92, 5.762, 9.462], [0.0, 5.762, 10.918], [3.841, 0.0, 0.728], [5.762, 0.0, 2.184], [5.762, 1.92, 3.639], [3.841, 1.92, 5.095], [3.841, 0.0, 6.551], [5.762, 0.0, 8.006], [5.762, 1.92, 9.462], [3.841, 1.92, 10.918], [3.841, 3.841, 0.728], [5.762, 3.841, 2.184], [5.762, 5.762, 3.639], [3.841, 5.762, 5.095], [3.841, 3.841, 6.551], [5.762, 3.841, 8.006], [5.762, 5.762, 9.462], [3.841, 5.762, 10.918]]}, "structure_after_relaxing": {"cell_A": [[7.682, 0.0, 0.0], [0.0, 7.682, 0.0], [0.0, 0.0, 11.546]], "symbols": ["Si", "Si", "Ge", "Ge", "Ge", "Ge", "Ge", "Ge", "Ge", "Ge", "Ge", "Ge", "Ge", "Ge", "Ge", "Ge", "Ge", "Ge", "Si", "Ge", "Ge", "Ge", "Ge", "Ge", "Ge", "Ge", "Ge", "Ge", "Ge", "Ge", "Ge", "Ge"], "positions_A": [[0.02, 0.003, 0.75], [1.896, 0.001, 2.141], [1.916, 1.89, 3.577], [-0.022, 1.917, 5.02], [-0.002, 0.005, 6.487], [1.92, 0.004, 7.934], [1.916, 1.917, 9.39], [0.003, 1.889, 10.855], [-0.005, 3.838, 0.727], [1.92, 3.842, 2.164], [1.916, 5.794, 3.578], [0.005, 5.765, 5.045], [0.001, 3.836, 6.481], [1.916, 3.837, 7.939], [1.916, 5.765, 9.388], [-0.001, 5.793, 10.859], [3.82, 0.003, 0.75], [5.788, 0.026, 2.166], [5.764, 1.914, 3.603], [3.862, 1.913, 5.016], [3.843, 0.005, 6.488], [5.762, 0.001, 7.936], [5.767, 1.913, 9.393], [3.839, 1.916, 10.831], [3.846, 3.838, 0.727], [5.762, 3.813, 2.189], [5.764, 5.765, 3.603], [3.835, 5.769, 5.04], [3.84, 3.836, 6.482], [5.766, 3.841, 7.942], [5.767, 5.769, 9.391], [3.843, 5.766, 10.835]]}}, "superlattice_before_relaxing": {"cell_A": [[7.682, 0.0, 0.0], [0.0, 7.682, 0.0], [0.0, 0.0, 33.965]], "symbols": ["Si", "Si", "Si", "Si", "Si", "Si", "Si", "Si", "Si", "Si", "Si", "Si", "Si", "Si", "Si", "Si", "Si", "Si", "Si", "Si", "Si", "Sn", "Si", "Si", "Si", "Si", "Si", "Si", "Si", "Si", "Si", "Sn", "Si", "Si", "Si", "Si", "Si", "Si", "Si", "Si", "Si", "Si", "Si", "Si", "Si", "Si", "Si", "Si", "Si", "Si", "Ge", "Ge", "Ge", "Ge", "Ge", "Ge", "Ge", "Ge", "Ge", "Ge", "Ge", "Ge", "Ge", "Ge", "Ge", "Ge", "Si", "Ge", "Ge", "Ge", "Ge", "Ge", "Ge", "Ge", "Ge", "Ge", "Ge", "Ge", "Ge", "Ge", "Si", "Si", "Ge", "Ge", "Ge", "Ge", "Ge", "Ge", "Ge", "Ge", "Si", "Ge", "Ge", "Ge", "Ge", "Ge"], "positions_A": [[0.002, 0.002, 0.692], [1.902, 0.019, 2.108], [1.901, 1.94, 3.468], [0.016, 1.938, 4.826], [0.109, 0.015, 6.114], [1.897, 0.024, 7.591], [1.916, 1.925, 9.017], [0.019, 1.939, 10.433], [0.024, 3.839, 0.718], [1.903, 3.825, 2.11], [1.92, 5.743, 3.444], [0.017, 5.739, 4.826], [0.002, 3.817, 6.218], [1.902, 3.822, 7.6], [1.808, 5.765, 8.906], [0.031, 5.742, 10.426], [3.842, 0.115, 0.794], [5.782, 0.019, 2.108], [5.78, 1.921, 3.492], [3.822, 1.939, 4.828], [3.726, 7.681, 6.142], [5.775, 0.021, 7.607], [5.758, 2.033, 9.127], [3.817, 1.944, 10.442], [3.826, 3.732, 0.822], [5.784, 3.824, 2.11], [5.761, 5.762, 3.468], [3.822, 5.741, 4.828], [3.839, 3.839, 6.244], [5.781, 3.81, 7.608], [5.885, 5.638, 9.017], [3.82, 5.748, 10.427], [0.002, 0.002, 11.789], [1.902, 0.019, 13.205], [1.901, 1.94, 14.565], [0.016, 1.938, 15.923], [0.024, 3.839, 11.815], [1.903, 3.825, 13.208], [1.92, 5.743, 14.541], [0.017, 5.739, 15.924], [3.842, 0.115, 11.892], [5.782, 0.019, 13.205], [5.78, 1.921, 14.59], [3.822, 1.939, 15.925], [3.826, 3.732, 11.92], [5.784, 3.824, 13.207], [5.761, 5.762, 14.565], [3.822, 5.741, 15.926], [0.02, 0.003, 17.397], [1.896, 0.001, 18.788], [1.916, 1.89, 20.224], [7.66, 1.917, 21.667], [7.68, 0.005, 23.133], [1.92, 0.004, 24.58], [1.916, 1.917, 26.036], [0.003, 1.889, 27.501], [7.677, 3.838, 17.373], [1.92, 3.842, 18.811], [1.916, 5.794, 20.224], [0.005, 5.765, 21.691], [0.001, 3.836, 23.128], [1.916, 3.837, 24.585], [1.916, 5.765, 26.035], [7.681, 5.793, 27.506], [3.82, 0.003, 17.397], [5.788, 0.026, 18.812], [5.764, 1.914, 20.249], [3.862, 1.913, 21.662], [3.843, 0.005, 23.134], [5.762, 0.001, 24.582], [5.767, 1.913, 26.039], [3.839, 1.916, 27.477], [3.846, 3.838, 17.374], [5.762, 3.813, 18.836], [5.764, 5.765, 20.25], [3.835, 5.769, 21.686], [3.84, 3.836, 23.129], [5.766, 3.841, 24.588], [5.767, 5.769, 26.038], [3.843, 5.766, 27.481], [0.02, 0.003, 28.942], [1.896, 0.001, 30.333], [1.916, 1.89, 31.769], [7.66, 1.917, 33.212], [7.677, 3.838, 28.919], [1.92, 3.842, 30.356], [1.916, 5.794, 31.77], [0.005, 5.765, 33.237], [3.82, 0.003, 28.942], [5.788, 0.026, 30.358], [5.764, 1.914, 31.795], [3.862, 1.913, 33.208], [3.846, 3.838, 28.919], [5.762, 3.813, 30.381], [5.764, 5.765, 31.795], [3.835, 5.769, 33.232]]}, "superlattice_after_relaxing": {"cell_A": [[7.682, 0.0, 0.0], [0.0, 7.682, 0.0], [0.0, 0.0, 33.965]], "symbols": ["Si", "Si", "Si", "Si", "Si", "Si", "Si", "Si", "Si", "Si", "Si", "Si", "Si", "Si", "Si", "Si", "Si", "Si", "Si", "Si", "Si", "Sn", "Si", "Si", "Si", "Si", "Si", "Si", "Si", "Si", "Si", "Sn", "Si", "Si", "Si", "Si", "Si", "Si", "Si", "Si", "Si", "Si", "Si", "Si", "Si", "Si", "Si", "Si", "Si", "Si", "Ge", "Ge", "Ge", "Ge", "Ge", "Ge", "Ge", "Ge", "Ge", "Ge", "Ge", "Ge", "Ge", "Ge", "Ge", "Ge", "Si", "Ge", "Ge", "Ge", "Ge", "Ge", "Ge", "Ge", "Ge", "Ge", "Ge", "Ge", "Ge", "Ge", "Si", "Si", "Ge", "Ge", "Ge", "Ge", "Ge", "Ge", "Ge", "Ge", "Si", "Ge", "Ge", "Ge", "Ge", "Ge"], "positions_A": [[-0.007, 0.004, 0.752], [1.925, 0.001, 2.098], [1.935, 1.954, 3.416], [0.02, 1.946, 4.762], [0.11, 0.029, 6.084], [1.892, 0.029, 7.582], [1.916, 1.929, 9.014], [0.023, 1.946, 10.433], [-0.013, 3.836, 0.717], [1.928, 3.838, 2.031], [1.921, 5.726, 3.427], [0.021, 5.733, 4.819], [0.003, 3.805, 6.198], [1.897, 3.818, 7.592], [1.805, 5.764, 8.896], [0.035, 5.737, 10.423], [3.845, -0.001, 0.74], [5.754, -0.005, 2.112], [5.744, 1.926, 3.459], [3.817, 1.945, 4.826], [3.721, 7.681, 6.135], [5.778, 0.025, 7.599], [5.758, 2.039, 9.13], [3.812, 1.955, 10.448], [3.851, 3.839, 0.692], [5.751, 3.845, 2.088], [5.756, 5.755, 3.481], [3.814, 5.734, 4.828], [3.837, 3.838, 6.246], [5.785, 3.807, 7.599], [5.887, 5.634, 9.013], [3.816, 5.74, 10.43], [0.005, 0.002, 11.774], [1.898, 0.022, 13.196], [1.884, 1.901, 14.611], [-0.0, 1.884, 15.995], [0.037, 3.84, 11.83], [1.891, 3.823, 13.272], [1.915, 5.783, 14.575], [-0.007, 5.8, 15.944], [3.84, 0.12, 11.885], [5.789, 0.024, 13.186], [5.802, 1.908, 14.593], [3.845, 1.907, 15.909], [3.813, 3.732, 11.955], [5.796, 3.821, 13.217], [5.77, 5.778, 14.548], [3.851, 5.776, 15.914], [0.015, -0.009, 17.37], [1.904, -0.004, 18.752], [1.919, 1.891, 20.188], [7.662, 1.918, 21.643], [7.68, 0.006, 23.121], [1.919, 0.006, 24.581], [1.915, 1.918, 26.047], [0.005, 1.89, 27.523], [7.675, 3.851, 17.33], [1.928, 3.847, 18.767], [1.924, 5.793, 20.199], [0.007, 5.764, 21.67], [0.002, 3.835, 23.118], [1.915, 3.835, 24.587], [1.916, 5.764, 26.044], [7.683, 5.792, 27.527], [3.828, 0.004, 17.342], [5.782, 0.021, 18.789], [5.763, 1.918, 20.22], [3.862, 1.914, 21.643], [3.844, 0.008, 23.128], [5.764, 0.002, 24.584], [5.768, 1.913, 26.052], [3.838, 1.917, 27.498], [3.85, 3.838, 17.302], [5.755, 3.818, 18.798], [5.758, 5.762, 20.23], [3.834, 5.768, 21.678], [3.84, 3.833, 23.124], [5.768, 3.84, 24.59], [5.768, 5.769, 26.05], [3.842, 5.765, 27.502], [0.023, 0.004, 28.967], [1.893, 0.001, 30.372], [1.913, 1.885, 31.823], [7.652, 1.909, 33.279], [7.678, 3.837, 28.953], [1.919, 3.841, 30.404], [1.912, 5.798, 31.82], [-0.002, 5.772, 33.303], [3.817, 0.003, 28.97], [5.791, 0.027, 30.385], [5.766, 1.906, 31.836], [3.868, 1.901, 33.264], [3.845, 3.837, 28.954], [5.763, 3.812, 30.424], [5.768, 5.774, 31.834], [3.84, 5.778, 33.281]]}, "run_times": ["r²SCAN+rVV10 relaxation of a strained layer in VASP, 2 runs (32 atoms): 824 to 1,621 s each on 16 vCPUs (AMD EPYC, Intel Xeon).", "r²SCAN and HSE06 levels of a strained layer in VASP, 2 runs (32 atoms): 352 to 3,326 s each on 16 vCPUs (AMD EPYC, Intel Xeon).", "r²SCAN levels of a strained layer, without and with spin–orbit coupling, in VASP, 2 runs (32 atoms): 290 to 1,224 s each on 16 vCPUs (AMD EPYC, Intel Xeon).", "r²SCAN relaxation of the superlattice in VASP (96 atoms): 941 s on 60 vCPUs (AMD EPYC)."]}